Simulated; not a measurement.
{"formula": "Pb5Ge3O11", "space_group": "P3", "property": "the elastic constants, and the bulk, shear and Young's moduli", "method": {"name": "small strains, starting from the crystal as relaxed in r²SCAN+D4", "program": "our DFT code", "run_in": "r²SCAN+D4", "as_run": ["Our DFT code strained the relaxed crystal, in r²SCAN+D4."], "in_general": "The cell is strained slightly along each independent direction, its atoms are relaxed, and the elastic constants are read from the stresses, in the ground state's own method and magnetic order. The moduli are Hill's means for a dense polycrystal at 0 K. They say how a perfect crystal gives at first, and nothing of when it yields or breaks. Our DFT code, VASP or ABINIT gives the forces and stresses, and our own scripts fit the constants to them. Outside our DFT code they also relax the atoms, and they correct VASP's stress for its cutoff."}, "notes": ["Our DFT code strained the relaxed crystal, in r²SCAN+D4."], "caution": "Some of these results are doubtful; see the notes after them.", "structure": {"cell": {"a": 10.226, "c": 10.709}, "sites": [["Pb", "1a", 0, 0, 0], ["Pb", "1a", 0, 0, 0.3278], ["Pb", "1a", 0, 0, 0.6511], ["Pb", "1b", "1/3", "2/3", 0.3247], ["Pb", "1b", "1/3", "2/3", 0.6659], ["Pb", "1b", "1/3", "2/3", 0.9921], ["Pb", "3d", 0.4004, 0.0655, 0.51], ["Pb", "3d", 0.4106, 0.0824, 0.1444], ["Pb", "3d", 0.4137, 0.3392, 0.8452], ["Ge", "3d", 0.0561, 0.7162, 0.1702], ["Ge", "3d", 0.0518, 0.3271, 0.8315], ["Ge", "3d", 0.0636, 0.7097, 0.4729], ["O", "3d", 0.0216, 0.6216, 0.3199], ["O", "3d", 0.0824, 0.831, 0.8621], ["O", "3d", 0.1508, 0.5256, 0.8307], ["O", "3d", 0.1672, 0.4195, 0.1604], ["O", "3d", 0.1726, 0.1615, 0.4898], ["O", "3d", 0.1918, 0.1442, 0.1611], ["O", "3d", 0.1896, 0.4534, 0.4731], ["O", "3d", 0.2928, 0.0445, 0.692], ["O", "3d", 0.3528, 0.0928, 0.9447], ["O", "3d", 0.4286, 0.4221, 0.0593], ["O", "3d", 0.4321, 0.4297, 0.5852]], "relaxed_in": "r²SCAN+D4", "starting_structure": "a measured one from the Crystallography Open Database"}, "values": {"bulk_modulus_in_GPa": null, "shear_modulus_in_GPa": null, "Young's_modulus_in_GPa": null}, "notes_on_the_results": {"notes": ["Stiffness: no reliable result. By the program dftd4, D4's coefficients change steeply with the strain, as they do at a step in that term, so the stresses give no reliable elastic constants.", "A linear fit to the stresses all the same gives, in GPa, C₁₁ = 69.5, C₁₂ = 23.4, C₁₃ = 16.0, C₃₃ = 86.2, C₄₄ = 21.9, C₁₄ = 0.0, C₁₅ = −2.0 (atoms relaxed under strains of about 1%, x along a and y in the plane of a and b). Hill's mean of those gives a bulk modulus of 37.3 GPa and a shear modulus of 24.3 GPa. These numbers may be far off, and don't count as results."]}, "run_times": {"this_calculation": ["Our DFT code, r²SCAN+D4 relaxation in a fixed cell for the elastic constants, 5 runs (57 atoms, 3×3×3 k-mesh): from 77 s (6 steps) to 3.4 min (7 steps) on 16 vCPUs (AMD EPYC), summing to 12 min.", "dftd4, D4 dispersion coefficients under strain (57 atoms): 2 s on 4 vCPUs (Intel Xeon).", "Together these used 3.3 vCPU-hours."]}}